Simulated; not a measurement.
{"formula": "KAu(N3)4", "space_group": "C2/c", "property": "band gap under pressure", "method": {"name": "r²SCAN, from cells of slightly less and more volume with the shape and atoms relaxed, at 0 K", "program": "dft", "known_error": "In our tests of r²SCAN on nine mostly stiff crystals without moments, the gap's dE/d ln V was on average 1.0 eV from the measured one and its dE/dP 7 meV per GPa, though a soft crystal's error per GPa can be many times that."}, "notes": ["The slopes leave out spin–orbit coupling, which can change them.", "The remaining notes are on the crystal's structure and ground state.", "r²SCAN makes azides too stable beside N₂. So an azide can seem stable though the real one would release energy by giving off N₂.", "The gap in r²SCAN is typically 20 to 30% too narrow, by our tests."], "caution": "Some of these results are doubtful; see the notes after them.", "values": {"gap_slope_with_pressure_meV_per_GPa": -58.4, "gap_slope_with_log_volume_eV": 0.79, "least_direct_gap_slope_with_log_volume_eV": 0.38, "hydrostatic_bulk_modulus_GPa": 13.5}, "structure": {"cell": {"a": 10.767, "b": 10.444, "c": 7.651, "beta": 91.94}, "sites": [["K", "4e", 0, 0.0814, 0.25], ["Au", "4e", 0, 0.4924, 0.25], ["N", "8f", 0.0909, 0.1734, 0.9234], ["N", "8f", 0.1069, 0.2747, 0.8713], ["N", "8f", 0.1204, 0.3459, 0.3171], ["N", "8f", 0.1355, 0.3786, 0.8167], ["N", "8f", 0.1884, 0.099, 0.5455], ["N", "8f", 0.2177, 0.3775, 0.3877]], "relaxed_in": "r²SCAN", "starting_structure": "a calculated one from the Materials Project"}, "ground_state": {"method": "r²SCAN", "program": "dft", "energy_above_hull_meV_per_atom": 572, "band_gap_eV": 1.75, "band_gap_with_spin_orbit_eV": 1.75, "magnetic_order": "none"}, "notes_on_the_results": {"notes": ["With 2% less and more volume (steps of 0.02 in ln V), and the shape and atoms relaxed, the pressure changes by +0.30 and −0.24 GPa, which is a bulk modulus of 13.5 GPa. Each 1% of volume changes a by 0.56%, b by 0.06% and c by 0.40%, and the angles too.", "The r²SCAN gap changes by −16 meV when squeezed and by +16 meV when stretched, so dE/d ln V is 0.79 eV and dE/dP is −58.4 meV per GPa.", "The least direct gap changes by −7 meV when squeezed and by +8 meV when stretched, so its dE/d ln V is 0.38 eV and its dE/dP is −27.9 meV per GPa.", "A slope of under 1 eV in the volume is within the method's error, so even its sign is unsure."]}, "run_times": {"this_property": ["r²SCAN relaxation in a fixed cell, 9 runs (28 atoms, 96 k-points): from 17 s (4 steps) to 52 s (5 steps) on 16 vCPUs, summing to 5.6 min.", "r²SCAN single point with band energies, 3 runs (28 atoms, 24 k-points): from 17 s (bands at 54 k-points) to 24 s (bands at 55 k-points) on 16 vCPUs (Intel Xeon), summing to 58 s.", "Together these used 1.8 vCPU-hours."]}}